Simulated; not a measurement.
{"formula": "CsRbSe2", "space_group": "P-62m", "property": "orbital make-up of the electronic states", "method": {"name": "r²SCAN+rVV10, with Löwdin's projections of the states", "program": "our DFT code", "known_error": "In our tests on 61 crystals, our DFT code and VASP agreed within 0.05 eV on a centre and 1 point on a share nine times in ten, but another choice of orbitals often changes a share by 10 to 60% of itself, and typically moves a centre by 0.1 eV, or by 0.3 for an early metal's d and 0.7 for a metal's p."}, "notes": ["Our DFT code projects the states on free atoms' orbitals, made orthogonal by Löwdin's method, and our own script averages over energy, so counts and shares are approximate.", "A shell's centre is the mean energy of the middle 80% of its filled states, over all its element's atoms, and its marks are the means around their 10% and 90% points. Its count includes its share of the bonds, so a formally empty shell has one too.", "Energies are from the valence-band top, and states are counted down to −17 eV. A shell may have gaps between its marks, so its centre is a mean and needn't be a level. Weight in a distant band can pull a mark far out, and the centre too.", "The shares of the highest filled and the lowest empty state are means over any states that are degenerate with them. Those within 0.3 eV can differ, since a flatter band nearby can outweigh that state.", "The rest of the states lies in shells that aren't named, such as most elements' outer s, or in no orbital, as between the atoms. Most metals' empty p shells aren't projected on, so their neighbours' counts and shares take in part of that weight.", "The empty d shell of Cs isn't projected on, so the other atoms' shares take in part of that weight.", "These states are calculated without spin–orbit coupling, which would split Cs 5p, Rb 4p and Se 4p.", "The remaining notes are on the crystal's structure and ground state.", "The gap in r²SCAN+rVV10 is typically 20 to 30% too narrow, by our tests."], "values": {"filled_shells": {"Cs 5p": {"electrons_per_atom": 6.0, "centre_eV": -8.29, "lower_mark_eV": -8.4, "upper_mark_eV": -8.2}, "Rb 4p": {"electrons_per_atom": 6.0, "centre_eV": -10.94, "lower_mark_eV": -11.1, "upper_mark_eV": -10.7}, "Se 4p": {"electrons_per_atom": 4.8, "centre_eV": -1.6, "lower_mark_eV": -4.1, "upper_mark_eV": -0.1}}, "shares_within_0.3_eV_of_the_valence_band_top_percent": {"Se 4p": 95, "the rest": 5}, "shares_within_0.3_eV_of_the_conduction_band_bottom_percent": {"Se 4p": 72, "the rest": 28}, "shares_of_the_highest_filled_state_percent": {"Se 4p": 96, "the rest": 4}, "shares_of_the_lowest_empty_state_percent": {"Se 4p": 62, "the rest": 38}}, "structure": {"cell": {"a": 9.441, "c": 6.386}, "sites": [["Cs", "3f", 0.3571, 0, 0], ["Rb", "3g", 0.6881, 0, 0.5], ["Se", "2e", 0, 0, 0.1887], ["Se", "4h", "1/3", "2/3", 0.3118]], "relaxed_in": "r²SCAN+rVV10", "starting_structure": "a calculated one from the Open Quantum Materials Database"}, "ground_state": {"method": "r²SCAN+rVV10", "program": "our DFT code", "energy_above_hull_meV_per_atom": 24, "magnetic_order": "none"}, "notes_on_the_results": {"notes": ["The highest energy at which Cs 5p holds most of the states is −8.05 eV, and the next band begins 4.30 eV above that. The highest energy at which Rb 4p holds most of the states is −10.75 eV, with no empty range between that and the next filled states."]}, "run_times": {"this_property": ["Our DFT code, r²SCAN+rVV10 single point with density of states (12 atoms, 36 k-points, 441-point k-mesh for the density of states): 24 s on 16 vCPUs (AMD EPYC)."]}}